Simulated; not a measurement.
{"formula": "La4BiAs2", "space_group": "Cmcm", "property": "electric field gradients and quadrupole couplings", "method": {"name": "r²SCAN+rVV10", "program": "dft", "known_error": "In our tests on 74 crystals, none a known magnet or with a U, 83 quadrupole couplings lay typically 10% from the measured ones, but small ones can be far off, and in four salts with nearly degenerate d orbitals Fe's Mössbauer splittings were mostly 1.6 to 3 times too large."}, "notes": ["The gradients are for atoms at rest. Vzz is the tensor's principal value of largest size. A coupling is the size of eQVzz/h, for the isotope's tabulated quadrupole moment Q (Stone, IAEA, INDC(NDS)-0833, 2021, and for Bi arXiv:2503.19488). A site's number counts its element's sites in the structure's order. The gradients are calculated with harder PAW data than usual, which can change the gradients at elements other than Bi by about a tenth.", "Spin–orbit coupling is left out, which can move the gradients at and beside Bi. In our tests it moved some heavy elements' by next to nothing, and Bi's in Bi₂Se₃ by over half.", "At La1, La2, La3 and As, a coarser mesh of k-points may change the gradient by up to a quarter, or by 0.04 × 10²¹ V/m² where it is small.", "The gradients are those of the magnetic state, whose order, uneven filling of the orbitals or slight distortion can give a site a gradient or an asymmetry that the structure's symmetry forbids. Where it makes a site's atoms differ, the largest is given. An NQR line leaves out the hyperfine field of that order, which would split it.", "The remaining notes are on the crystal's structure and ground state.", "r²SCAN+rVV10 can give a metal moments that are too large, or that the real one lacks, and can choose the wrong order."], "caution": "Some of these results are doubtful; see the notes after them.", "values": {"sites": {"La1": {"Vzz_1e21_V_per_m2": 19.0, "asymmetry": 0.02, "isotope": "139La", "quadrupole_coupling_size_MHz": 94.4, "highest_NQR_line_MHz": 20.2}, "La2": {"Vzz_1e21_V_per_m2": -8.84, "asymmetry": 0.29, "isotope": "139La", "quadrupole_coupling_size_MHz": 44.0, "highest_NQR_line_MHz": 9.36}, "La3": {"Vzz_1e21_V_per_m2": 4.11, "asymmetry": 0.12, "isotope": "139La", "quadrupole_coupling_size_MHz": 20.4, "highest_NQR_line_MHz": 4.38}, "Bi": {"Vzz_1e21_V_per_m2": -21.9, "asymmetry": 0.87, "Vzz_axis": "along a", "isotope": "209Bi", "quadrupole_coupling_size_MHz": 224, "highest_NQR_line_MHz": 34.9}, "As": {"Vzz_1e21_V_per_m2": -1.42, "asymmetry": 0.62, "isotope": "75As", "quadrupole_coupling_size_MHz": 10.7, "highest_NQR_line_MHz": 5.68}}}, "structure": {"cell": {"a": 4.421, "b": 14.256, "c": 14.627}, "sites": [["La", "4a", 0, 0, 0], ["La", "4c", 0, 0.4391, 0.25], ["La", "8f", 0, 0.2676, 0.6178], ["Bi", "4c", 0, 0.1072, 0.25], ["As", "8f", 0, 0.3647, 0.0604]], "relaxed_in": "r²SCAN+rVV10", "starting_structure": "a calculated one from the Alexandria database"}, "ground_state": {"method": "r²SCAN+rVV10", "program": "dft", "energy_above_hull_meV_per_atom": 37, "magnetic_order": "ferromagnetic", "kind_of_order_is_decided_in_this_method": false}, "notes_on_the_results": {"notes": ["By Löwdin's projections, Bi's p orbital along the axis of Vzz holds 1.30 electrons, and the two across it 1.29 each on average. These counts move charge from anions to cations, so they compare only between sites with like neighbours, and to about 0.03 electron. In our tests an imbalance of under 0.2 electron followed the gradient poorly.", "Where the asymmetry is near 1, Vzz's sign and axis say little.", "The remaining notes are on the crystal's structure and ground state.", "The magnetic order is undecided, since a rougher run with opposed spins, which are slight within the atomic spheres, ended near or below parallel spins and wasn't followed up."]}, "run_times": {"this_property": ["r²SCAN+rVV10 single point with electric field gradients, 2 runs (14 atoms, spin-polarised, 800 eV cutoff): 4.5 min (192 k-points) and 7.8 min (450 k-points) on 16 vCPUs (Intel Xeon).", "r²SCAN+rVV10 single point (14 atoms, 192 k-points, spin-polarised): 3.0 min on 16 vCPUs (Intel Xeon).", "Together these used 4.1 vCPU-hours."]}}